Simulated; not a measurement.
{"material": "amorphous SiO₂/largely crystalline HfO₂ with an oxide layer of 50% Ba and 50% Dy", "family": "dipole layers between amorphous silica and largely crystalline hafnia", "design": {"dopant": "Dy", "codopant": "Ba", "share": 50}, "added_cations_1e14_per_cm2": {"Ba": 3.63, "Dy": 3.63}, "method": "Learned potentials made this structure. NEP89 quenched the two films, and PET-MAD relaxed them, and then, with every mass set to 25 u, melted the middle of the stack at 5000 K, held it at 3200 K for 4.5 ps, cooled it to 1400 K in 9 ps and then to 100 K, and relaxed it. r²SCAN in our DFT code at 500 eV (PAW, Γ point, dipole correction) then relaxed it for up to 12 steps, towards 0.12 eV/Å. Atoms tagged 0 stayed where the potentials put them, and those tagged 2 moved as one body. The undoped stacks' and crystalline oxides' values were calculated beforehand in our DFT code, with the same PAW files. A threshold shift is the vacuum step of a blank, which is the same stack with a layer of HfO₂, less this stack's. The learned potential is poor for open 4f shells, so it melted Y in place of Dy, and only the DFT relaxation tells the two apart. There Dy is trivalent, with its 4f electrons held in the core, so their levels are left out of the gap.", "check_against_measurements": "This method missed its check: for six elements, differences between mean shifts were 0.32 V off, where 0.25 was allowed and predicting no change gives 0.44. That supports a large change's direction, and not its size. The other quantities are unchecked. No measured shift was compared for Ba. Measured with Dy alone, in other stacks: about −0.25 V from a 1 nm cap, of which an unknown share reached the interface (Van Elshocht et al., Journal of Vacuum Science and Technology B 27, 209, 2009).", "limits": "There is no silicon channel, gate metal or fixed charge, and the layer was put at the interface by hand. The potentials have no explicit long-range electrostatics. PET-MAD's energies favour large dipoles more than r²SCAN's do, so it probably exaggerates differences between layers. The slab's free faces can set its gap. The melt's height is fixed by an assumed volume for each oxide, which the added thickness mostly repeats.", "note": "This is one small glass. Its step scatters from glass to glass by 0.6 to 1.2 V, depending on the layer, so only the mean of many is a prediction. A state's shares are as our DFT code divides it among the atoms, and another division would give other shares.", "caution": "Some of these results are doubtful; see the notes after them.", "zero_of_the_shifts": "The blank only adds HfO₂ to HfO₂, which should shift nothing, yet its vacuum step lies 0.26 ± 0.05 V from that of the stack with no layer, for an unknown cause. So the zero of these shifts is unsure by about that much, and those from the blank were mostly more negative than the measured ones.", "threshold_shift_of_all_cells_V": {"mean": -0.98, "standard_error": 0.08, "cells": 128, "mean_from_the_stack_with_no_layer": -0.715}, "r2SCAN": {"vacuum_step_hafnia_less_silica_eV": -0.215, "slab_gap_eV": 4.265, "highest_filled_state_shares": {"O": 0.95, "Si": 0.0, "Hf": 0.05, "Ba": 0.0, "Dy": 0.0}, "lowest_empty_state_shares": {"O": 0.69, "Si": 0.25, "Hf": 0.01, "Ba": 0.03, "Dy": 0.03}, "threshold_shift_V": -0.812, "largest_force_left_eV_per_angstrom": 0.074, "dopants": {"Ba": {"effective_coordination_number": 5.08, "oxygen_bond_angstrom": 2.69, "share_of_its_oxygens_on_Si": 0.44, "share_of_its_oxygens_on_Hf": 0.5}, "Dy": {"effective_coordination_number": 4.87, "oxygen_bond_angstrom": 2.223, "share_of_its_oxygens_on_Si": 0.42, "share_of_its_oxygens_on_Hf": 0.53}}, "Si_O_Si_bridges": 43, "oxygens_on_one_Si": 10, "O_O_bonds": 0}, "structure_from_the_learned_potentials": {"cell_angstrom": [10.5, 10.5, 29.0], "elements": "O Si O Si O O O O O O Si O Si O O O O Si O Si O O O Si O O Si O O O O Si Si Si O O Si O Si O O O O O O O Si Si Si O Si O Si Si O Si O O O O Si O Si Si O O O O O O Si O O Hf O O O O O O O Hf O O Hf O O Hf Hf Hf Hf O O O O O Hf O O O O O Hf O Hf Hf Hf O Hf O Hf Hf O O O Hf O Hf Hf O O O O Hf O O O O O O Hf O O Hf O O Hf O O Hf Hf O O O Ba O Dy O O O Ba Dy Dy Ba O Ba O O O Dy O O", "tags": "100011000101101101011011100110011111000111001110001001111000010000000100112112122211122211122211212112212121122112112112212212222112221121122211111111111111111111", "positions_angstrom": [[1.434, 4.007, 9.193], [8.499, 0.38, 6.246], [6.005, 5.307, 7.838], [9.253, 5.872, 6.781], [6.782, 1.612, 11.951], [6.389, 3.662, 10.156], [2.183, 1.842, 8.026], [8.112, 10.235, 7.689], [0.698, 2.908, 6.106], [6.28, 8.906, 8.958], [9.8, 2.844, 6.953], [9.674, 5.612, 10.653], [1.043, 2.429, 8.999], [5.594, 0.103, 7.219], [2.938, 3.629, 11.248], [8.974, 0.362, 10.873], [1.512, 9.627, 7.695], [6.456, 8.232, 10.404], [10.091, 1.973, 8.29], [9.2, 6.925, 9.752], [4.135, 4.23, 9.037], [7.318, 10.379, 5.234], [6.675, 0.925, 9.59], [2.847, 4.528, 9.901], [6.703, 9.526, 11.415], [7.854, 5.862, 5.948], [1.434, 7.113, 5.931], [3.093, 6.773, 14.621], [2.793, 8.553, 9.676], [1.994, 0.681, 5.666], [9.397, 4.352, 7.319], [3.504, 8.068, 13.809], [1.706, 2.67, 11.775], [9.621, 4.606, 11.959], [5.025, 8.519, 13.788], [5.056, 7.478, 10.74], [5.011, 2.874, 6.031], [5.503, 6.865, 5.73], [4.252, 7.87, 5.738], [7.685, 7.204, 10.356], [2.951, 8.012, 12.215], [1.214, 1.699, 10.46], [9.069, 6.907, 8.044], [4.816, 9.271, 5.022], [10.22, 8.092, 10.071], [2.79, 6.076, 10.354], [1.1, 10.016, 14.28], [2.5, 8.381, 8.087], [2.096, 2.129, 6.422], [8.59, 2.023, 6.223], [3.436, 7.489, 10.778], [5.71, 4.23, 5.45], [5.738, 3.947, 8.714], [6.844, 3.272, 11.731], [8.413, 3.586, 11.655], [7.422, 0.467, 10.987], [0.748, 10.086, 12.731], [1.685, 7.072, 7.551], [0.053, 6.23, 5.813], [9.991, 10.393, 5.94], [1.025, 9.971, 6.165], [1.242, 0.856, 15.233], [6.66, 10.376, 8.401], [6.28, 5.552, 6.237], [3.852, 8.416, 7.205], [5.303, 1.534, 5.149], [3.381, 3.003, 5.997], [5.571, 2.79, 7.575], [1.128, 8.597, 5.337], [6.044, 3.796, 13.009], [5.718, 0.02, 5.596], [2.946, 6.941, 5.246], [1.106, 0.261, 20.4], [8.062, 9.543, 18.434], [6.37, 9.3, 22.158], [6.244, 5.448, 18.246], [1.282, 7.47, 19.113], [6.367, 4.053, 22.159], [2.658, 9.408, 14.417], [8.12, 3.727, 23.97], [8.119, 8.978, 23.971], [4.617, 5.167, 22.453], [4.984, 4.416, 16.03], [3.022, 0.185, 18.33], [9.951, 1.389, 19.829], [9.868, 9.301, 22.154], [1.126, 1.284, 23.918], [8.118, 10.416, 22.444], [1.187, 3.8, 17.658], [2.795, 1.411, 19.835], [8.001, 4.313, 18.318], [9.871, 1.326, 21.963], [4.62, 1.284, 23.917], [2.866, 4.054, 22.16], [2.936, 2.802, 17.195], [1.109, 2.593, 19.361], [4.62, 10.414, 22.445], [4.62, 0.202, 20.372], [1.117, 3.724, 23.978], [9.99, 5.111, 18.313], [6.45, 8.198, 18.61], [6.369, 6.577, 21.968], [2.868, 7.83, 23.549], [8.29, 2.732, 19.627], [2.868, 2.578, 23.545], [4.583, 4.034, 17.926], [9.869, 2.58, 23.546], [4.501, 2.63, 19.534], [9.574, 3.998, 15.24], [1.114, 8.978, 23.972], [1.118, 5.165, 22.452], [10.074, 6.506, 19.781], [9.082, 7.954, 18.963], [2.871, 1.331, 21.957], [8.106, 0.199, 20.296], [2.774, 6.382, 19.842], [4.614, 3.725, 23.973], [6.138, 6.628, 19.848], [4.692, 9.436, 18.655], [9.872, 4.05, 22.158], [8.111, 1.288, 23.915], [1.163, 5.273, 20.438], [1.125, 6.537, 23.921], [1.117, 10.417, 22.444], [2.848, 5.242, 18.148], [2.873, 6.58, 21.965], [2.867, 9.305, 22.163], [9.868, 6.576, 21.968], [8.12, 6.536, 23.923], [4.836, 1.567, 15.0], [6.365, 1.674, 19.714], [6.367, 1.327, 21.959], [4.62, 8.974, 23.971], [6.37, 7.828, 23.549], [6.266, 0.268, 18.367], [10.104, 2.774, 16.942], [9.869, 7.833, 23.547], [4.625, 5.311, 20.311], [4.271, 7.783, 19.744], [6.367, 2.579, 23.543], [8.12, 5.166, 22.45], [4.619, 6.534, 23.927], [4.319, 9.125, 16.755], [0.941, 4.706, 15.805], [6.268, 7.586, 15.834], [6.462, 2.919, 17.858], [9.566, 0.643, 16.041], [2.357, 1.891, 12.955], [8.051, 4.693, 16.242], [8.003, 9.613, 16.481], [1.302, 7.36, 16.482], [0.348, 9.957, 10.72], [3.299, 0.643, 16.19], [4.514, 0.432, 12.768], [0.483, 3.684, 12.031], [3.161, 4.22, 14.303], [9.479, 5.109, 13.487], [9.707, 0.309, 18.202], [8.036, 5.558, 20.159], [6.426, 3.0, 15.21], [0.034, 9.178, 15.148], [8.58, 2.307, 14.816]]}, "structure_after_r2SCAN": {"cell_angstrom": [10.5, 10.5, 29.0], "elements": "O Si O Si O O O O O O Si O Si O O O O Si O Si O O O Si O O Si O O O O Si Si Si O O Si O Si O O O O O O O Si Si Si O Si O Si Si O Si O O O O Si O Si Si O O O O O O Si O O Hf O O O O O O O Hf O O Hf O O Hf Hf Hf Hf O O O O O Hf O O O O O Hf O Hf Hf Hf O Hf O Hf Hf O O O Hf O Hf Hf O O O O Hf O O O O O O Hf O O Hf O O Hf O O Hf Hf O O O Ba O Dy O O O Ba Dy Dy Ba O Ba O O O Dy O O", "tags": "100011000101101101011011100110011111000111001110001001111000010000000100112112122211122211122211212112212121122112112112212212222112221121122211111111111111111111", "positions_angstrom": [[1.443, 4.04, 9.144], [8.499, 0.38, 6.246], [6.005, 5.307, 7.838], [9.253, 5.872, 6.781], [6.772, 1.626, 11.943], [6.411, 3.661, 10.132], [2.183, 1.842, 8.026], [8.112, 10.235, 7.689], [0.698, 2.908, 6.106], [6.278, 8.907, 8.959], [9.8, 2.844, 6.953], [9.633, 5.58, 10.56], [1.046, 2.464, 8.987], [5.594, 0.103, 7.219], [2.922, 3.632, 11.221], [8.907, 0.365, 10.757], [1.512, 9.627, 7.695], [6.429, 8.243, 10.417], [10.091, 1.973, 8.29], [9.167, 6.93, 9.74], [4.136, 4.243, 9.026], [7.318, 10.379, 5.234], [6.604, 0.928, 9.581], [2.847, 4.544, 9.888], [6.67, 9.536, 11.423], [7.854, 5.862, 5.948], [1.434, 7.113, 5.931], [2.856, 6.951, 14.62], [2.798, 8.565, 9.659], [1.994, 0.681, 5.666], [9.397, 4.352, 7.319], [3.287, 8.215, 13.778], [1.678, 2.702, 11.768], [9.587, 4.622, 11.894], [4.81, 8.665, 13.752], [5.022, 7.506, 10.772], [5.011, 2.874, 6.031], [5.503, 6.865, 5.73], [4.252, 7.87, 5.738], [7.655, 7.208, 10.357], [2.814, 8.046, 12.172], [1.193, 1.75, 10.446], [9.069, 6.907, 8.044], [4.816, 9.271, 5.022], [10.193, 8.086, 10.065], [2.786, 6.09, 10.342], [0.874, 10.187, 14.117], [2.5, 8.381, 8.087], [2.096, 2.129, 6.422], [8.59, 2.023, 6.223], [3.401, 7.511, 10.787], [5.71, 4.23, 5.45], [5.738, 3.947, 8.714], [6.853, 3.282, 11.71], [8.431, 3.541, 11.612], [7.368, 0.474, 10.97], [0.644, 10.255, 12.546], [1.685, 7.072, 7.551], [0.053, 6.23, 5.813], [9.991, 10.393, 5.94], [1.025, 9.971, 6.165], [0.972, 1.019, 15.08], [6.66, 10.376, 8.401], [6.28, 5.552, 6.237], [3.852, 8.416, 7.205], [5.303, 1.534, 5.149], [3.381, 3.003, 5.997], [5.571, 2.79, 7.575], [1.128, 8.597, 5.337], [6.012, 3.855, 12.929], [5.718, 0.02, 5.596], [2.946, 6.941, 5.246], [0.756, 0.524, 20.27], [7.759, 9.808, 18.294], [6.014, 9.583, 22.036], [5.887, 5.764, 18.111], [0.932, 7.726, 18.989], [6.011, 4.336, 22.037], [2.418, 9.558, 14.318], [7.764, 4.01, 23.848], [7.764, 9.261, 23.848], [4.262, 5.45, 22.33], [4.71, 4.67, 15.908], [2.698, 0.467, 18.2], [9.616, 1.653, 19.708], [9.512, 9.584, 22.032], [0.77, 1.568, 23.795], [7.762, 10.699, 22.322], [0.894, 4.075, 17.57], [2.455, 1.666, 19.724], [7.638, 4.612, 18.251], [9.516, 1.609, 21.841], [4.264, 1.568, 23.795], [2.51, 4.337, 22.038], [2.631, 3.098, 17.003], [0.786, 2.853, 19.242], [4.264, 10.698, 22.323], [4.281, 0.478, 20.246], [0.761, 4.008, 23.855], [9.636, 5.306, 18.236], [6.134, 8.504, 18.564], [6.013, 6.86, 21.846], [2.512, 8.114, 23.427], [7.962, 3.006, 19.503], [2.512, 2.861, 23.422], [4.26, 4.304, 17.803], [9.513, 2.863, 23.423], [4.148, 2.896, 19.392], [9.307, 4.191, 15.186], [0.758, 9.261, 23.849], [0.763, 5.448, 22.33], [9.728, 6.768, 19.652], [8.771, 8.177, 18.719], [2.515, 1.614, 21.835], [7.774, 0.463, 20.165], [2.424, 6.653, 19.725], [4.259, 4.008, 23.851], [5.764, 6.91, 19.742], [4.373, 9.717, 18.532], [9.516, 4.333, 22.036], [7.756, 1.571, 23.792], [0.816, 5.542, 20.308], [0.769, 6.82, 23.799], [0.762, 10.7, 22.322], [2.533, 5.513, 18.026], [2.517, 6.864, 21.843], [2.511, 9.588, 22.04], [9.512, 6.86, 21.845], [7.765, 6.82, 23.801], [4.637, 1.749, 14.974], [6.028, 1.933, 19.591], [6.011, 1.61, 21.836], [4.264, 9.258, 23.848], [6.014, 8.112, 23.427], [5.947, 0.552, 18.227], [9.972, 2.941, 16.719], [9.513, 8.116, 23.424], [4.271, 5.584, 20.189], [3.915, 8.051, 19.585], [6.011, 2.863, 23.42], [7.765, 5.45, 22.328], [4.263, 6.817, 23.805], [4.012, 9.386, 16.643], [0.61, 5.049, 15.76], [5.988, 7.743, 15.827], [6.127, 3.209, 17.774], [9.3, 0.827, 15.867], [2.308, 1.948, 12.969], [7.774, 4.901, 16.165], [7.703, 9.838, 16.349], [0.991, 7.63, 16.368], [0.287, 10.012, 10.559], [2.998, 0.881, 16.067], [4.482, 0.561, 12.793], [0.482, 3.755, 12.012], [2.785, 4.397, 14.34], [9.382, 5.208, 13.371], [9.371, 0.604, 18.055], [7.673, 5.853, 20.041], [6.168, 3.227, 15.159], [-0.259, 9.371, 14.915], [8.292, 2.507, 14.743]]}, "notes_on_the_results": {"known_limit": "Where our DFT code holds a lanthanide's 4f shell in the core, it uses pslibrary's PAW files with an added f projector. That projector was set by agreement with VASP, so a repeat in VASP isn't wholly independent. "}, "run_times": ["melt and quench of 2 cells with the learned potential PET-MAD, 64 runs (162 atoms): 2,044 to 5,319 s each on 4 vCPUs (AMD EPYC, Intel Xeon).", "r²SCAN relaxation in our DFT code, 128 runs (162 atoms): 120 to 1,355 s each on 16 vCPUs (AMD EPYC, Intel Xeon).", "HSE06 single point in our DFT code, 4 runs (162 atoms): 487 to 841 s each on 16 vCPUs (AMD EPYC)."]}